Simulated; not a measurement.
{"formula": "LaAuGe", "space_group": "P-6m2", "property": "relaxed structure and formation energy", "method": {"name": "r²SCAN", "program": "our DFT code", "known_error": "On alloys and other crystals with few anions or none in our tests, it missed measured formation enthalpies by 0.05 eV per atom and volumes by 1.5% on average. Its competing phases and elements may have used any of our builds. Put on one zero, their energies agreed within 0.13 meV per atom in nine of ten, but about one magnetic run in fifty ended in another state."}, "notes": ["A learned potential took the relaxation's first steps, and DFT finished it. No distortion of lower symmetry was looked for, except any that an order of spins or orbitals brings, so the crystal may be unstable against one.", "The values with spin–orbit coupling rest on a further run, with no atom moved. All the others leave it out. In our tests on six compounds, our DFT code and VASP differed by 0.01 eV per atom on average in the coupling's effect on the formation energy.", "The hull is built from a list of measured and predicted phases of these elements, in the same method. Most of those were relaxed by a learned potential and then loosely by DFT, which in a few left the potential's cell as it was.", "In our tests the cohesive energies of 22 transition metals missed by 0.4 eV per atom on average, and a compound carries its elements' errors in proportion.", "The states at the Fermi level are averaged over about 0.1 eV.", "The formation energy is relative to double hcp La, fcc Au and diamond Ge."], "structure": {"cell": {"a": 4.435, "c": 4.251}, "sites": [["La", "1a", 0, 0, 0], ["Au", "1d", "1/3", "2/3", 0.5], ["Ge", "1f", "2/3", "1/3", 0.5]], "relaxed_in": "r²SCAN", "before_relaxation": {"source": "a guess, made by putting other elements into another crystal's structure, and relaxing or resizing it with learned potentials", "space_group": "P-6m2", "cell": {"a": 4.437, "c": 4.189}, "sites": [["La", "1a", 0, 0, 0], ["Au", "1d", "1/3", "2/3", 0.5], ["Ge", "1f", "2/3", "1/3", 0.5]]}}, "values": {"formation_energy_eV_per_atom": -0.948, "energy_above_hull_meV_per_atom": 29, "cohesive_energy_eV_per_atom": 4.69, "band_gap_eV": 0.0, "states_at_fermi_level_per_eV_per_atom": 0.61, "unenhanced_sommerfeld_coefficient_mJ_per_K2_per_mol_of_atoms": 1.44, "density_g_per_cm3": 9.37, "volume_Å3_per_atom": 24.14, "magnetic_order": "none", "formation_energy_with_spin_orbit_eV_per_atom": -0.973, "band_gap_with_spin_orbit_eV": 0.0, "states_at_fermi_level_with_spin_orbit_per_eV_per_atom": 0.61, "dimensions_of_bonding": 3, "is_polar": false, "nearest_neighbours_Å": {"Au–Ge": 2.56, "La–Au": 3.33}, "neighbours": {"La": "6 Au at 3.33 Å and 6 Ge at 3.33 Å", "Au": "3 Ge at 2.56 Å and 6 La at 3.33 Å", "Ge": "3 Au at 2.56 Å and 6 La at 3.33 Å"}, "lowest_mixture_of_other_formulas": [{"formula": "La3Au2Ge4", "space_group": "C2/m", "share_of_atoms": 0.5, "formation_energy_eV_per_atom": -0.928, "structure_is_from": "Alexandria"}, {"formula": "La3Au4Ge2", "space_group": "C2/m", "share_of_atoms": 0.5, "formation_energy_eV_per_atom": -0.938, "structure_is_from": "Alexandria"}], "energy_above_that_mixture_meV_per_atom": -15}, "measured": ["Measured on LaGeAu (P63mc): volume 23.45 Å³/atom (diffraction)."], "notes_on_the_results": {"notes": ["The crystal lies 29 meV per atom above another structure of this formula, a measured one (COD 1510164) in space group P6_3mc. That structure has a formation energy of −0.977 eV per atom and 23.9 Å³ per atom, and is listed with 6 atoms in its primitive cell. On its own mesh of k-points, that structure's gap is zero in r²SCAN.", "The relaxed crystal is itself among the listed phases, one built by analogy with a form of LaCuGe.", "No lower state came from starting with parallel or opposed spins."]}, "run_times": {"relaxation_and_ground_state": ["The learned potential PET-MAD, first guess at the structure, which DFT may not use (3 atoms): 12 s on 4 vCPUs (AMD EPYC).", "Our DFT code, r²SCAN single point, 8 runs: from 8 s (3 atoms, 8×8×8 k-mesh, light settings) to 34 s (3 atoms, 8×8×8 k-mesh, spin-polarised, light settings) on 4 vCPUs (Intel Xeon), summing to 2.6 min.", "Our DFT code, r²SCAN relaxation (3 atoms, 9×9×9 k-mesh, 4 steps): 14 s on 4 vCPUs (Intel Xeon).", "Our DFT code, r²SCAN relaxation (3 atoms, 3,600 k-points, 3 steps): 9 s on 16 vCPUs (AMD EPYC).", "Our DFT code, r²SCAN single point with band energies (3 atoms, 9×9×9 k-mesh, bands at 255 k-points): 27 s on 4 vCPUs (Intel Xeon).", "Our DFT code, r²SCAN single point with density of states (3 atoms, 2,366 k-points): 20 s on 4 vCPUs (Intel Xeon).", "Our DFT code, r²SCAN+SOC single point with density of states (3 atoms, 2,366 k-points): 14 s on 16 vCPUs (AMD EPYC).", "Together these used 21 vCPU-minutes."]}}